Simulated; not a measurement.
{"material": "amorphous Si₀.₇Ba₀.₃O₁.₇ on GaN", "family": "amorphous insulators on GaN and silicon carbide", "design": {"channel": "GaN", "host": "Si", "guest": "Ba", "share": 0.3, "nitrogen": 0}, "what": "one cell of amorphous Si₀.₇Ba₀.₃O₁.₇", "formula": "Ba12O68Si28", "method": "Quenched from the melt with the learned potential PET-MAD, which also gave the vibrations, and relaxed with its cell in r²SCAN (our DFT code). The gap with vibrations is from one snapshot, so its difference from the gap at rest is noisy. A gap is at Γ. It passes over one filled level for every 20 anions, and up to as many empty ones that are spread over fewer than ten atoms. The optical permittivity is from r²SCAN in VASP.", "check_against_measurements": {"summary": "Barriers for holes were compared with 18 photoemission values from three groups, mostly of simple oxides on GaN. A change of insulator within one group's values was 0.63 eV off, against 1.03 eV for predicting no change, but among the metal oxides alone it was hardly better than predicting no change. Barriers for electrons failed the same check (1.6 eV off, no better than no change), and oxynitrides, the interface's own dipole and the other properties are unchecked.", "properties": {"barrier for holes": {"bar": "missed, with an error in a change of 0.63 eV, where 0.5 was allowed and predicting no change gives 1.03", "least_change_taken_as_resolved": "0.65 eV"}}, "failed": {"barrier for electrons": "an error in a change of 1.63 eV, against a bar of 0.50 and 1.60 for predicting no change"}}, "known_limit": "Against 12 measured cases on GaN and SiC, ten of this method's conduction edges were within about 0.8 eV, as often high as low. MgO's was about 3 eV too low, and that of an oxide of Al and Ti 1.5 eV too high. So a change in the barrier for electrons between insulators was no better than predicting none.", "caveats": ["By our own rule, a cell is partly crystallised if its cations' strongest Bragg peak is over half a perfect crystal's. Glassy ones have 0.15 to 0.4 of it, and some lie between.", "The hybrid's gaps of these glasses can miss those of real films by about 2 eV either way. Silica's is 9.9 eV against a measured 8.9 (Afanas'ev and Stesmans, 2000), and MgO's barriers on GaN are 2.3 eV for holes and 0.1 for electrons, against a measured 1.2 and 2.8 (Supardan and colleagues, 2019)."], "quench_ps": 13.8, "partly_crystallised": false, "density_g_cm3": 3.209, "optical_permittivity_zz": 2.393, "gap_ev": {"r2scan": 4.541, "hse06": 5.499, "dielectric_dependent_pbe0": 7.798, "dielectric_dependent_pbe0_with_vibrations": 7.815}, "cations": {"Ba": {"anions_around": 6.167, "median_bond_angstrom": 2.721}, "Si": {"anions_around": 4.0, "median_bond_angstrom": 1.624}}, "largest_force_left_ev_angstrom": 0.049, "structure_from_learned_potential": {"lattice_angstrom": [[12.197, 0.0, 0.0], [0.0, 12.197, 0.0], [0.0, 0.0, 12.197]], "sites_fractional": [["Si", 0.6668, 0.1652, 0.5112], ["Ba", 0.9055, 0.1476, 0.9755], ["Si", 0.1432, 0.2833, 0.0985], ["O", 0.3259, 0.823, 0.0963], ["Ba", 0.96, 0.1399, 0.5921], ["O", 0.2571, 0.3528, 0.088], ["Ba", 0.4604, 0.4518, 0.5265], ["Si", 0.0642, 0.6409, 0.9514], ["O", 0.5736, 0.0548, 0.1123], ["O", 0.8927, 0.3714, 0.966], ["O", 0.0292, 0.9629, 0.6924], ["Si", 0.5222, 0.8861, 0.8667], ["O", 0.6768, 0.3406, 0.7759], ["O", 0.4706, 0.3983, 0.034], ["O", 0.8373, 0.7117, 0.276], ["O", 0.0599, 0.4138, 0.5823], ["Si", 0.9797, 0.4361, 0.685], ["O", 0.7911, 0.9696, 0.0288], ["Ba", 0.1053, 0.0487, 0.3146], ["Si", 0.2358, 0.2547, 0.4623], ["Ba", 0.7237, 0.5687, 0.6804], ["Si", 0.9579, 0.3911, 0.2539], ["O", 0.8618, 0.2996, 0.257], ["O", 0.7736, 0.8581, 0.425], ["Si", 0.7797, 0.2831, 0.7197], ["O", 0.3825, 0.65, 0.0315], ["O", 0.5259, 0.8156, 0.9807], ["Ba", 0.3633, 0.7818, 0.3619], ["Si", 0.4973, 0.255, 0.2594], ["O", 0.0889, 0.6777, 0.8245], ["O", 0.4729, 0.359, 0.3328], ["O", 0.2831, 0.1908, 0.3534], ["O", 0.6442, 0.9452, 0.8611], ["O", 0.4242, 0.9714, 0.8736], ["O", 0.5341, 0.6367, 0.6335], ["Si", 0.0957, 0.4529, 0.4596], ["O", 0.9085, 0.508, 0.2102], ["Si", 0.9159, 0.9041, 0.7154], ["O", 0.2665, 0.6454, 0.2152], ["Si", 0.817, 0.1837, 0.3111], ["Si", 0.7631, 0.9101, 0.9176], ["O", 0.7436, 0.2098, 0.609], ["O", 0.1462, 0.1561, 0.1325], ["O", 0.9584, 0.5679, 0.6879], ["O", 0.7493, 0.6494, 0.4607], ["Si", 0.3793, 0.3059, 0.0486], ["Si", 0.4227, 0.1571, 0.5744], ["O", 0.7685, 0.6259, 0.0924], ["O", 0.8579, 0.1986, 0.7808], ["O", 0.3834, 0.0585, 0.4908], ["O", 0.7554, 0.779, 0.9388], ["Si", 0.518, 0.766, 0.6339], ["O", 0.8595, 0.9418, 0.8304], ["O", 0.9132, 0.1171, 0.3697], ["O", 0.4913, 0.1369, 0.326], ["O", 0.7059, 0.5393, 0.2807], ["O", 0.7168, 0.2095, 0.3976], ["O", 0.3394, 0.2615, 0.5493], ["O", 0.7797, 0.5742, 0.8831], ["O", 0.9524, 0.7314, 0.4601], ["O", 0.1584, 0.6984, 0.0238], ["Si", 0.722, 0.9126, 0.5396], ["O", 0.5436, 0.2065, 0.5417], ["O", 0.7034, 0.2009, 0.0097], ["Si", 0.6558, 0.5618, 0.4075], ["Si", 0.8077, 0.5938, 0.2153], ["Si", 0.3726, 0.0884, 0.3594], ["O", 0.5338, 0.6076, 0.3897], ["O", 0.1148, 0.5836, 0.4497], ["O", 0.6353, 0.8288, 0.5924], ["O", 0.1024, 0.717, 0.6142], ["O", 0.1363, 0.1806, 0.5001], ["O", 0.0686, 0.5105, 0.9658], ["Ba", 0.4507, 0.5249, 0.2049], ["Si", 0.6598, 0.1531, 0.1241], ["Si", 0.8144, 0.6638, 0.9686], ["Si", 0.0855, 0.7134, 0.4791], ["O", 0.4139, 0.8144, 0.5699], ["O", 0.2091, 0.3849, 0.4366], ["O", 0.4073, 0.2339, 0.1621], ["O", 0.0606, 0.352, 0.1815], ["O", 0.0878, 0.2922, 0.9754], ["O", 0.5157, 0.7511, 0.1832], ["O", 0.9453, 0.6879, 0.9857], ["O", 0.6143, 0.2605, 0.1943], ["O", 0.6603, 0.4641, 0.4937], ["Si", 0.0199, 0.6842, 0.712], ["Ba", 0.5447, 0.1642, 0.8513], ["Ba", 0.6844, 0.8919, 0.1884], ["Si", 0.0139, 0.394, 0.9279], ["O", 0.9998, 0.4129, 0.3785], ["O", 0.5064, 0.8059, 0.7632], ["O", 0.4134, 0.1114, 0.6936], ["O", 0.3718, 0.2158, 0.9537], ["O", 0.8613, 0.3802, 0.6631], ["O", 0.1566, 0.8035, 0.4207], ["Ba", 0.689, 0.4118, 0.9928], ["Ba", 0.3484, 0.041, 0.0713], ["O", 0.7648, 0.1143, 0.2068], ["O", 0.0354, 0.3905, 0.7941], ["Ba", 0.292, 0.9364, 0.6903], ["Si", 0.4488, 0.7625, 0.0724], ["Si", 0.8321, 0.7377, 0.4081], ["Si", 0.2678, 0.6956, 0.0966], ["O", 0.8271, 0.9372, 0.6178], ["O", 0.9183, 0.7693, 0.7188], ["O", 0.3253, 0.9881, 0.2923], ["O", 0.6685, 0.0303, 0.5086]]}, "structure_after_r2scan": {"lattice_angstrom": [[11.978, -0.224, -0.038], [-0.224, 12.238, -0.107], [-0.038, -0.107, 12.44]], "sites_fractional": [["Si", 0.6686, 0.1551, 0.5078], ["Ba", 0.9067, 0.1499, 0.966], ["Si", 0.1447, 0.2927, 0.0938], ["O", 0.3268, 0.8271, 0.0928], ["Ba", 0.9641, 0.1249, 0.5915], ["O", 0.2635, 0.3608, 0.0888], ["Ba", 0.4478, 0.4657, 0.5241], ["Si", 0.0546, 0.6489, 0.9556], ["O", 0.5733, 0.0462, 0.1214], ["O", 0.8915, 0.3706, 0.946], ["O", 0.0299, 0.9542, 0.7006], ["Si", 0.5122, 0.8808, 0.8604], ["O", 0.6813, 0.3276, 0.7704], ["O", 0.4779, 0.4132, 0.0502], ["O", 0.847, 0.7059, 0.2824], ["O", 0.0674, 0.424, 0.5811], ["Si", 0.9877, 0.4351, 0.6842], ["O", 0.7944, 0.9755, 0.0286], ["Ba", 0.0969, 0.0717, 0.2966], ["Si", 0.2377, 0.2608, 0.4605], ["Ba", 0.7228, 0.5537, 0.6851], ["Si", 0.9646, 0.3955, 0.2569], ["O", 0.8696, 0.2999, 0.2698], ["O", 0.7879, 0.8517, 0.4304], ["Si", 0.7854, 0.2735, 0.7143], ["O", 0.3617, 0.6448, 0.0426], ["O", 0.5053, 0.7896, 0.9539], ["Ba", 0.3665, 0.8033, 0.355], ["Si", 0.5028, 0.2617, 0.2571], ["O", 0.0814, 0.6909, 0.8338], ["O", 0.4816, 0.367, 0.3281], ["O", 0.2814, 0.2014, 0.3499], ["O", 0.6409, 0.9352, 0.8661], ["O", 0.4226, 0.9713, 0.8786], ["O", 0.5348, 0.6337, 0.6439], ["Si", 0.1085, 0.4623, 0.463], ["O", 0.9105, 0.505, 0.2085], ["Si", 0.9117, 0.8963, 0.7206], ["O", 0.2522, 0.6674, 0.2262], ["Si", 0.816, 0.1832, 0.314], ["Si", 0.7592, 0.9052, 0.9253], ["O", 0.7502, 0.2015, 0.6027], ["O", 0.1433, 0.1648, 0.1195], ["O", 0.9592, 0.5638, 0.6975], ["O", 0.7611, 0.6425, 0.4659], ["Si", 0.3875, 0.3146, 0.0529], ["Si", 0.4163, 0.147, 0.5688], ["O", 0.7636, 0.6184, 0.1022], ["O", 0.863, 0.1898, 0.7731], ["O", 0.3726, 0.0564, 0.4762], ["O", 0.7427, 0.7801, 0.9669], ["Si", 0.516, 0.7605, 0.6272], ["O", 0.8568, 0.9254, 0.836], ["O", 0.9074, 0.114, 0.3737], ["O", 0.4891, 0.1456, 0.3234], ["O", 0.7102, 0.532, 0.2893], ["O", 0.7115, 0.2045, 0.3956], ["O", 0.3424, 0.2572, 0.5469], ["O", 0.7577, 0.5782, 0.891], ["O", 0.9676, 0.7283, 0.4632], ["O", 0.1431, 0.709, 0.0365], ["Si", 0.7265, 0.9061, 0.5375], ["O", 0.5445, 0.188, 0.5442], ["O", 0.6996, 0.1918, 0.0086], ["Si", 0.6591, 0.5591, 0.4118], ["Si", 0.8096, 0.5887, 0.2209], ["Si", 0.3661, 0.0971, 0.3504], ["O", 0.5409, 0.6139, 0.3918], ["O", 0.1379, 0.5923, 0.4612], ["O", 0.6341, 0.8224, 0.5834], ["O", 0.1068, 0.7159, 0.6286], ["O", 0.128, 0.1933, 0.4895], ["O", 0.0649, 0.5192, 0.9612], ["Ba", 0.4387, 0.5336, 0.2142], ["Si", 0.6607, 0.1485, 0.1243], ["Si", 0.7991, 0.6627, 0.9802], ["Si", 0.1004, 0.7172, 0.495], ["O", 0.4118, 0.7929, 0.5549], ["O", 0.2219, 0.3934, 0.4424], ["O", 0.4096, 0.2392, 0.161], ["O", 0.064, 0.3559, 0.1807], ["O", 0.0908, 0.3049, 0.9732], ["O", 0.5207, 0.7548, 0.1657], ["O", 0.9332, 0.6888, 0.9889], ["O", 0.6206, 0.2591, 0.1915], ["O", 0.6525, 0.4638, 0.4969], ["Si", 0.0166, 0.6844, 0.7196], ["Ba", 0.5395, 0.1556, 0.8376], ["Ba", 0.6951, 0.89, 0.1887], ["Si", 0.017, 0.3994, 0.9192], ["O", 0.0146, 0.4284, 0.3751], ["O", 0.4917, 0.8219, 0.7444], ["O", 0.3977, 0.0964, 0.6822], ["O", 0.3858, 0.2288, 0.9547], ["O", 0.8688, 0.3726, 0.6617], ["O", 0.177, 0.8152, 0.4556], ["Ba", 0.6868, 0.4027, 0.9914], ["Ba", 0.3498, 0.0464, 0.0659], ["O", 0.7693, 0.1166, 0.2051], ["O", 0.0486, 0.3932, 0.7897], ["Ba", 0.2785, 0.909, 0.6667], ["Si", 0.4427, 0.7576, 0.0622], ["Si", 0.8441, 0.732, 0.4129], ["Si", 0.2561, 0.7051, 0.1061], ["O", 0.8245, 0.9342, 0.6255], ["O", 0.91, 0.7616, 0.7147], ["O", 0.3125, 0.001, 0.2782], ["O", 0.6754, 0.0208, 0.5009]]}, "run_times": ["r²SCAN and HSE06 on the channel's crystal in our DFT code (4 atoms): 11 s on 16 vCPUs (Intel Xeon).", "melt, quench and vibrations of the glass with PET-MAD, 6 runs (108 atoms): 2,152 to 2,339 s each on 4 vCPUs (AMD EPYC).", "r²SCAN relaxation of the glass in our DFT code, 6 runs (108 atoms): 234 to 599 s each on 16 vCPUs (AMD EPYC).", "levels of the glass in our DFT code, once with HSE06 and twice with dielectric-dependent PBE0, 6 runs (108 atoms): 282 to 669 s each on 16 vCPUs (AMD EPYC, Intel Xeon).", "melt and quench of the insulator on the channel with PET-MAD, 10 runs (293 atoms): 601 to 5,399 s each on 16 vCPUs (AMD EPYC, Intel Xeon).", "r²SCAN relaxation of the stack in our DFT code, 10 runs (383 atoms): 411 to 1,844 s each on 16 vCPUs (AMD EPYC, Intel Xeon)."]}